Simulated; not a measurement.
{"formula": "NaTlAgCl3", "space_group": "P2_1/m", "property": "refractive index and optical absorption", "method": {"name": "r²SCAN+rVV10 by independent particles, moved to HSE06's gap, without excitons, local fields, phonons or spin–orbit coupling", "program": "dft", "known_error": "In our tests on 54 crystals with direct gaps over 1.2 eV, it missed the refractive index measured below the gap by 3% on average, while Abbe numbers were about a quarter too high, and absorption near the edge was often only half the measured."}, "notes": ["If p, d or f levels of Tl form a band edge, spin–orbit coupling mixes them, which can brighten a weak or forbidden transition, though not one that parity forbids, and can shrink the spread between polarisations.", "The onsets share the error of HSE06's gap. In our tests on 80 compounds of Cu or Ag, HSE06 missed the measured gap by 0.35 eV on average, and was usually too narrow.", "In our tests on five halides of Tl or Pb, HSE06's gap with the coupling was 0.4 to 1.0 eV narrower than the measured one.", "Coordinates of k are in the reciprocal axes of the conventional cell.", "The remaining notes are on the crystal's structure and ground state.", "r²SCAN+rVV10 puts Cu's and Ag's filled d levels too high, so such a compound's gap is typically 1 to 2 eV too narrow, and can close."], "caution": "Some of these results are doubtful; see the notes after them.", "values": {"refractive_index_at_long_wavelengths": 1.91, "electronic_permittivity": 3.66, "refractive_index_at_589_nm": 1.97, "refractive_index_at_589_nm_by_polarisation": {"at 44° from a": 1.95, "along b": 1.97, "at 31° from c": 2.0}, "birefringence_at_long_wavelengths": 0.039, "birefringence_at_589_nm": 0.047, "abbe_number": 22, "onset_of_direct_absorption_at_1_per_μm_eV": 3.65, "onset_above_band_gap_eV": 0.22, "onset_of_direct_absorption_at_10_per_μm_eV": 4.93, "direct_absorption_at_589_nm_per_μm": 0, "efficiency_of_an_ideal_solar_cell_0.5_μm_thick_by_direct_absorption_percent": 0.7}, "structure": {"cell": {"a": 8.182, "b": 4.175, "c": 9.247, "beta": 103.58}, "sites": [["Na", "2e", 0.1609, 0.25, 0.1369], ["Tl", "2e", 0.7058, 0.25, 0.2333], ["Ag", "2e", 0.5808, 0.25, 0.5994], ["Cl", "2e", 0.0528, 0.25, 0.8358], ["Cl", "2e", 0.2541, 0.25, 0.4599], ["Cl", "2e", 0.6112, 0.25, 0.8792]], "relaxed_in": "r²SCAN+rVV10", "starting_structure": "a calculated one from the Alexandria database"}, "ground_state": {"method": "r²SCAN+rVV10", "program": "dft", "energy_above_hull_meV_per_atom": 50, "magnetic_order": "none"}, "notes_on_the_results": {"notes": ["Every transition is moved up by 0.71 eV, which makes the least direct gap 3.43 eV, as in HSE06. That is also its band gap.", "The transition across r²SCAN+rVV10's least direct gap, at the zone-boundary point k = (0.5, 0, −0.5), is forbidden or nearly so: its Kane energy 2|p|²/m is under 0.01 eV. The first transition at that point whose mean Kane energy is 1 eV or more lies 1.52 eV higher.", "Some polarisation reaches 1 per μm at 3.63 eV, and at 3.80 eV all of them do, a spread of 0.16 eV. The first polarisation lies at 19° from c and the last at 33° from a, 89° apart.", "Up to 10 eV, the mean ε₂, smoothed by 0.1 eV, has peaks of 0.93 at 4.2 eV and 4.8 at 6.6 eV.", "Spin–orbit coupling, which is left out, narrows the least direct gap by 0.05 eV, and may move the onsets by as much."]}, "run_times": {"this_property": ["HSE06 single point with band energies (12 atoms, 36 k-points, bands at 3 k-points): 25 s on 16 vCPUs (Intel Xeon).", "r²SCAN+rVV10 single point with independent-particle optics (12 atoms, 60 k-points, 30-point k-mesh for the optics, 118 bands, k·p interpolation between the k-points): 84 s on 4 vCPUs (Intel Xeon).", "r²SCAN+rVV10 single point with independent-particle optics (12 atoms, 60 k-points, 1 k-point for the optics, 25 empty bands): 46 s on 4 vCPUs (Intel Xeon).", "Together these used 15 vCPU-minutes."]}}